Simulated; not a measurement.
{"formula": "TaPt3", "space_group": "Pmmn", "property": "orbital make-up of the electronic states", "method": {"name": "r²SCAN, with Löwdin's projections of the states", "program": "our DFT code", "known_error": "In our tests on 61 crystals, our DFT code and VASP agreed within 0.05 eV on a centre and 1 point on a share nine times in ten, but another choice of orbitals often changes a share by 10 to 60% of itself, and typically moves a centre by 0.1 eV, or by 0.3 for an early metal's d and 0.7 for a metal's p."}, "notes": ["Our DFT code projects the states on free atoms' orbitals, made orthogonal by Löwdin's method, and our own script averages over energy, so counts and shares are approximate.", "A shell's centre is the mean energy of the middle 80% of its filled states, over all its element's atoms, and its marks are the means around their 10% and 90% points. Its count includes its share of the bonds, so a formally empty shell has one too.", "Energies are from the Fermi level, and states are counted down to −12 eV, or −17 for Ta 5d. A shell may have gaps between its marks, so its centre is a mean and needn't be a level. Weight in a distant band can pull a mark far out, and the centre too.", "Densities of states are of both spins, and are converged to about 5%, except beside narrow peaks and in dips. Those at the Fermi level are averaged over about 0.1 eV, so beside a steep edge they take in its tail.", "The rest of the states lies in shells that aren't named, such as most elements' outer s, or in no orbital, as between the atoms. Most metals' empty p shells aren't projected on, so their neighbours' counts and shares take in part of that weight.", "These states are calculated without spin–orbit coupling, which would split Pt 5d and Ta 5d."], "structure": {"origin_choice": 2, "cell": {"a": 4.583, "b": 5.56, "c": 4.895}, "sites": [["Ta", "2a", 0.25, 0.25, 0.1596], ["Pt", "2b", 0.25, 0.75, 0.158], ["Pt", "4e", 0.25, -0.0001, 0.6657]], "relaxed_in": "r²SCAN", "starting_structure": "a measured one from the Crystallography Open Database"}, "values": {"filled_shells": {"Ta 5d": {"electrons_per_atom": 3.8, "centre_eV": -3.66, "lower_mark_eV": -6.7, "upper_mark_eV": -0.9}, "Pt 5d": {"electrons_per_atom": 8.9, "centre_eV": -3.89, "lower_mark_eV": -6.4, "upper_mark_eV": -1.3}}, "states_at_the_fermi_level_per_eV_per_atom": 0.5, "mean_states_per_eV_per_atom_in_ranges_from_the_fermi_level": {"−1.5 to 0 eV": 0.72, "−0.3 to 0 eV": 0.61, "0 to 0.3 eV": 0.41, "0 to 1.5 eV": 0.45}, "shares_at_the_fermi_level_percent": {"Pt 5d": 49, "Ta 5d": 31, "the rest": 21}, "states_at_the_fermi_level_per_eV_per_atom_of_its_element": {"Ta 5d": 0.61, "Pt 5d": 0.32}}, "ground_state": {"method": "r²SCAN", "program": "our DFT code", "energy_above_hull_meV_per_atom": 0, "magnetic_order": "none"}, "notes_on_the_results": {"notes": ["Within 1.5 eV of the Fermi level the density of states, per eV and atom and averaged over about 0.1 eV, is highest (1.10) at −0.90 eV. Within 1.5 eV of the Fermi level it is lowest (0.37) at +0.30 eV."]}, "run_times": {"this_property": ["Our DFT code, r²SCAN single point with density of states (8 atoms, 392 k-points, 2,352-point k-mesh for the density of states): 46 s on 16 vCPUs (Intel Xeon)."]}}